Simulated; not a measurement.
{"material": "Hf0.5Zr0.5O2 with Ge on 6.25% of the cation sites, as a (001) film at +3% biaxial strain", "wanted": "its permittivity, stiffness and piezoelectric constants", "series": ["Hf0.5Zr0.5O2 with 2 X on cation sites, in a cell of 32 formula units, as a (001) film at +3% strain: the element X changes", "Hf0.5Zr0.5O2 with 2 Ge on cation sites, in a cell of 32 formula units, as a (001) film: the strain changes", "Fluorite oxides with 2 Ge on cation sites, in a cell of 32 formula units, as a (001) film at +3% strain: the host changes"], "method": "Plane-wave PAW DFT in our DFT code, at 0 K, in a neutral periodic cell of 32 formula units, Hf15Zr15Ge2O64, with a smooth cutoff centred at 570 eV (510 in HSE06). Structures were searched with the learned potential PET-MAD, and relaxed on the forces of r²SCAN+rVV10. The cations are in one fixed quasi-random arrangement. The search for the tetragonal phase leans against forms in which Hf and Zr lose their eighth bond, so such a form can lie lower. The film is a bulk cell with no surfaces, whose plane is held at this strain from the same composition's stress-free polar phase (positive is tensile). It can stretch and shear out of that plane. The other phases are clamped to that plane, each in the lowest of the orientations that fit it best. One that wasn't found may last in an orientation that fits less well. Values in r²SCAN, PBEsol and LDA are each relaxed again in that functional, on its own lattice. Gaps are between the last filled and the first empty level on four k-points that include Γ, after a search for lower electronic states, and HSE06's are on the r²SCAN+rVV10 structures. Optical permittivities and Born charges are by perturbation theory, on k-points that our DFT code refines. The ions' harmonic response, the stiffness and the Berry phases are by finite differences on the k-point (¼, ¼, ¼).", "definitions": "Permittivities are relative and at fixed strain, stiffnesses are at fixed field, and piezoelectric constants are the proper ones. All are those of one domain, with no part from moving walls, hopping defects or a change of phase. Axes 1, 2 and 3 are x, y and z, which lie along or near each cell's a, b and c. In the polar phase a is the long axis, and c points along the polarisation as counted from the fluorite structure. The tetragonal phase has a cell like the fluorite's, and its fourfold axis is that of its largest shift, which is usually a. d33f is along the normal of the film, with the plane across it clamped. A mean is a third of the trace. Stiffnesses are the slopes of the stress in the strained state, and C13 is that of σ3. The effective polar frequency is that at which one vibration with all the Born charges' strength would give the ions' part of the permittivity. The shifts are means along axis 3, for a field or a strain along it, and linearity is tested only there. Coordinations are Hoppe's effective ones.", "known_errors": ["Mean errors of r²SCAN+rVV10 against measurements at room temperature, with marks that were set beforehand: monoclinic and polar fluorites' static permittivity, 17% on 4 values (mark 25%); bulk yttria-stabilised zirconia's static permittivity, 21% on 4 values (mark 20%) and 44% on 1 change with doping, which misses; doped tetragonal and cubic films' static permittivity, 41% on 6 values (mark 25%), which misses; yttria-stabilised zirconia's optical permittivity, 9% on 1 value (mark 10%).", "For HfO2 and its alloys alone, the sizes were off by these amounts: static permittivity −31 to +145% (8 values).", "For ZrO2 and its alloys alone, the sizes were off by these amounts: static permittivity −11 to +27% (6 values); optical permittivity +9% (1 value).", "Laboratories differ by up to about half on these permittivities. Stiffnesses, piezoelectric constants, strained films and uncompensated vacancies weren't checked against measurements.", "Against denser k-meshes, in one or two doped cells, the semilocal permittivities, stiffnesses and e33 moved by 0.2% at most, and the shears' e by under 2%, but the one k-point splits tetragonal HfO2's two equal principal values by up to 6%.", "In 16 polar cells VASP, along our DFT code's patterns of shifts, differed on average by 2.9% in the ions' part of ε33, 3.7% in e33 and 0.6% in C33.", "In 3 doped hafnias, the standard deviation between two or three quasi-random arrangements was 0 to 2% in the monoclinic phase's mean static permittivity, 1 to 5% in the polar one's, 18 to 39% in the tetragonal one's and 7 to 43% in e33.", "In 5 doped zirconias, the standard deviation between two or three quasi-random arrangements was 0 to 1% in the monoclinic phase's mean static permittivity, 1 to 10% in the polar one's, 2 to 7% in the tetragonal one's and 3 to 32% in e33."], "phases": {"polar orthorhombic (Pca2₁)": {"not_found": "It relaxed to a structure nearer to the monoclinic phase. It ended 0.15 Å rms from the pure monoclinic phase, with 0 atoms over 0.7 Å from its sites, and 21% of the way to the Pbcn phase."}, "tetragonal (P4₂/nmc)": {"not_found": "It relaxed to a structure nearer to the monoclinic phase. It ended 0.15 Å rms from the pure monoclinic phase, with 0 atoms over 0.7 Å from its sites, and 21% of the way to the Pbcn phase."}, "monoclinic (P2₁/c)": {"orientation": "It has its long axis (when stress-free) in the film's plane and its twofold axis in the film's plane.", "mean_static_permittivity": {"r²SCAN+rVV10": 19.2, "r²SCAN": 19.1, "PBEsol": 20.0, "LDA": 19.0}, "static_permittivity_normal_to_the_film": {"r²SCAN+rVV10": 20.9, "r²SCAN": 20.9, "PBEsol": 21.8, "LDA": 20.9}, "static_permittivity's_principal_values": {"r²SCAN+rVV10": [16.5, 19.9, 21.0], "r²SCAN": [16.4, 20.0, 21.1], "PBEsol": [17.4, 20.7, 21.9], "LDA": [16.5, 19.7, 20.9]}, "mean_optical_permittivity": {"r²SCAN+rVV10": 4.68, "r²SCAN": 4.65, "PBEsol": 5.09, "LDA": 5.1}, "gap_eV": {"r²SCAN+rVV10": 4.14, "r²SCAN": 4.19, "PBEsol": 3.49, "LDA": 3.47, "HSE06": 5.26}, "lattice_constants_A": {"r²SCAN+rVV10": [5.436, 5.168, 5.063], "r²SCAN": [5.461, 5.179, 5.079], "PBEsol": [5.425, 5.165, 5.061], "LDA": [5.371, 5.126, 5.017]}, "what_explains_them_in_r²SCAN+rVV10": {"angles_deg": [89.9, 98.9, 90.0], "volume_per_cation_site_A3": 35.13, "density_g_per_cm3": 7.703, "by_element": {"Ge": {"coordination": 5.1, "bond_A": 1.904, "bader_charge_e": 2.51, "mean_born_charge_e": 4.37, "shift_against_O_pm_per_MV_per_cm": 0.63}, "Hf": {"coordination": 6.4, "bond_A": 2.125, "bader_charge_e": 2.72, "mean_born_charge_e": 5.13, "shift_against_O_pm_per_MV_per_cm": 0.64}, "Zr": {"coordination": 6.4, "bond_A": 2.135, "bader_charge_e": 2.68, "mean_born_charge_e": 5.23, "shift_against_O_pm_per_MV_per_cm": 0.68}, "O": {"coordination": 3.2, "bond_A": 2.115, "bader_charge_e": -1.35, "mean_born_charge_e": -2.57}}, "mean_stress_in_the_plane_GPa": 4.9, "effective_polar_frequency_per_cm": 333, "ions'_part_of_the_permittivity_33": {"linear": 16.2, "between fields of ±1 MV/cm": 16.2}}}}, "r²SCAN+rVV10_structure_of_the_monoclinic_phase": {"cell_A": [[10.872, 0.0, 0.0], [0.0, 10.337, 0.0], [-1.567, 0.011, 10.004]], "fractional_positions": {"Ge": "0.9687 0.0196 0.9946; 0.2164 0.2355 0.4967", "Hf": "0.9791 0.5241 0.0117; 0.0155 0.7777 0.2298; 0.9785 0.5223 0.5094; 0.0196 0.2706 0.7406; 0.2684 0.4805 0.2363; 0.2645 0.4703 0.7314; 0.5214 0.2711 0.2375; 0.5137 0.7734 0.2383; 0.4836 0.0228 0.5155; 0.4802 0.5199 0.5079; 0.5175 0.2634 0.7365; 0.7265 0.7266 0.0125; 0.7707 0.9755 0.2360; 0.7694 0.4790 0.2353; 0.7683 0.9754 0.7351", "Zr": "0.0210 0.2710 0.2306; 0.9848 0.0243 0.5097; 0.0197 0.7728 0.7367; 0.2347 0.2263 0.0145; 0.2326 0.7289 0.0062; 0.2663 0.9906 0.2438; 0.2269 0.7277 0.5079; 0.2734 0.9824 0.7315; 0.4812 0.0177 0.0111; 0.4788 0.5170 0.0102; 0.5164 0.7667 0.7350; 0.7342 0.2262 0.0107; 0.7333 0.2291 0.5098; 0.7305 0.7288 0.5117; 0.7667 0.4776 0.7369", "O": "0.1633 0.1482 0.1714; 0.1119 0.3894 0.1038; 0.1386 0.6339 0.1494; 0.0906 0.9120 0.0964; 0.0614 0.1646 0.4064; 0.1928 0.3484 0.3534; 0.0507 0.6615 0.4020; 0.1884 0.8460 0.3382; 0.1558 0.1368 0.6398; 0.1036 0.3808 0.6007; 0.1383 0.6223 0.6479; 0.1115 0.8838 0.5989; 0.0533 0.1480 0.9181; 0.1879 0.3404 0.8464; 0.0533 0.6591 0.9047; 0.1928 0.8436 0.8415; 0.3982 0.1267 0.1511; 0.3610 0.3714 0.1004; 0.3888 0.6268 0.1487; 0.3534 0.8727 0.1051; 0.3041 0.1041 0.4262; 0.4413 0.4069 0.3420; 0.3053 0.5936 0.4023; 0.4398 0.9116 0.3470; 0.4149 0.1036 0.6725; 0.3422 0.3411 0.5966; 0.3876 0.6134 0.6485; 0.3614 0.8635 0.5976; 0.3071 0.0905 0.9058; 0.4388 0.4020 0.8378; 0.3017 0.5873 0.9024; 0.4401 0.8959 0.8494; 0.6491 0.1220 0.1531; 0.6112 0.3761 0.0978; 0.6375 0.6213 0.1515; 0.6064 0.8744 0.1000; 0.5577 0.1571 0.4052; 0.6915 0.3458 0.3441; 0.5520 0.6586 0.4053; 0.6898 0.8452 0.3442; 0.6485 0.1223 0.6495; 0.6026 0.3765 0.5985; 0.6380 0.6206 0.6473; 0.6108 0.8785 0.6000; 0.5599 0.1543 0.9081; 0.6929 0.3379 0.8419; 0.5548 0.6522 0.9033; 0.6921 0.8401 0.8433; 0.9075 0.1146 0.1369; 0.8610 0.3686 0.0994; 0.8882 0.6262 0.1500; 0.8532 0.8659 0.0993; 0.8119 0.0977 0.3997; 0.9420 0.4076 0.3427; 0.8022 0.5908 0.4043; 0.9411 0.9066 0.3452; 0.8980 0.1251 0.6516; 0.8593 0.3711 0.6012; 0.8888 0.6275 0.6490; 0.8613 0.8721 0.6021; 0.8098 0.0855 0.9053; 0.9432 0.4051 0.8469; 0.8039 0.5902 0.9062; 0.9437 0.9100 0.8490"}}, "run_times": ["one phase's search with PET-MAD, and its r²SCAN+rVV10 relaxations in our DFT code, 3 runs (96 atoms): 207 to 269 s each on 4 vCPUs (AMD EPYC).", "one phase's search with PET-MAD, and its r²SCAN+rVV10 relaxations in our DFT code, 3 runs (96 atoms): 261 to 328 s each on 8 vCPUs (AMD EPYC).", "one phase's r²SCAN+rVV10 relaxations in our DFT code as a clamped film, with starts and steps from PET-MAD, 3 runs (96 atoms): 188 to 328 s each on 8 vCPUs (AMD EPYC).", "r²SCAN+rVV10 relaxations and responses to fields and strains, for 1 phase, in our DFT code (96 atoms): 5,576 s on 16 vCPUs (Intel Xeon).", "the phases relaxed again in r²SCAN, in our DFT code, with steps from PET-MAD (96 atoms): 99 s on 8 vCPUs (AMD EPYC).", "r²SCAN relaxations and responses to fields and strains, for 1 phase, in our DFT code (96 atoms): 390 s on 16 vCPUs (AMD EPYC).", "the phases relaxed again in PBEsol, in our DFT code, with steps from PET-MAD (96 atoms): 80 s on 8 vCPUs (AMD EPYC).", "PBEsol relaxations and responses to fields and strains, for 1 phase, in our DFT code (96 atoms): 296 s on 16 vCPUs (AMD EPYC).", "the phases relaxed again in LDA, in our DFT code, with steps from PET-MAD (96 atoms): 86 s on 8 vCPUs (AMD EPYC).", "LDA relaxations and responses to fields and strains, for 1 phase, in our DFT code (96 atoms): 834 s on 16 vCPUs (Intel Xeon).", "HSE06 single points in our DFT code, with a search for lower electronic states (96 atoms): 435 s on 16 vCPUs (Intel Xeon 6975P-C)."]}